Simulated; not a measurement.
{"formula": "Mg2Ge", "space_group": "Fm-3m", "property": "point defect", "of": {"defect": "Zn on Mg's site"}, "method": {"name": "HSE06 supercell at one k-point, with the atoms held where r²SCAN left them after a search in PBEsol, and corrected for its size", "program": "VASP 6.6.1, with our DFT code for the band gap and the permittivities, and pydefect 0.10.1 for the correction", "known_error": "This sort of defect wasn't checked systematically, but donors' levels deeper than 0.1 eV were 0.3 eV from measured ones on average, and anion vacancies' 0.5 eV."}, "notes": ["VASP then ran HSE06 on one of the defect's structures and on the perfect cell, with the atoms held. Those are the states that were stable in r²SCAN or might become so, and the hybrid hasn't tested any other charge. The valence-band top is the perfect cell's highest level, moved by r²SCAN's step from its k-point to the true top, and the gap of 0.5 eV is HSE06's by our DFT code.", "An electron that might trap itself beside it wasn't sought. Only the nearest neighbours are listed, so longer bonds may be left out."], "caution": "The crystal's structure or ground state is in some doubt; see the notes after the results.", "structure": {"cell": {"a": 6.367}, "sites": [["Mg", "8c", 0.25, 0.25, 0.25], ["Ge", "4a", 0, 0, 0]], "relaxed_in": "r²SCAN", "starting_structure": "a measured one from the Crystallography Open Database"}, "values": {"host_band_gap_eV": 0.51, "stable_charges": [0], "transition_levels": []}, "ground_state": {"method": "r²SCAN", "program": "our DFT code", "energy_above_hull_meV_per_atom": 0, "magnetic_order": "none"}, "notes_on_the_results": {"notes": ["Charges from +2 to −2 were calculated, in a supercell of 48 atoms whose images lie 11.0 Å apart. There, at one mean-value k-point, away from Γ, VASP relaxed 13 defect structures with PBEsol, and then, with r²SCAN, the best at each charge that the defect held. A relaxation stops, often at its first step in the second functional, once it is predicted to gain under 4 meV more in the first or 8 meV in the second, and that gain is counted. One that runs out of steps may have up to 50 meV left. The size correction (after Kumagai and Oba) uses a static permittivity of 19.6.", "The defect is neutral at every Fermi level, with no level found in the gap. No positive state was found to be stable in the gap. No negative state was found to be stable in the gap.", "Counting from the valence-band top, the study from r²SCAN's energies, in the same gap, has no level in the gap.", "At a charge of 0, it has 4 Ge at 2.71 Å and 6 Mg at 3.14 Å, where Mg had 4 Ge at 2.76 Å and 6 Mg at 3.18 Å.", "The remaining notes are on the crystal's structure and ground state.", "In r²SCAN, a gap as narrow as this crystal's is often half the real one, or less."]}, "run_times": {"this_property": ["Our DFT code, r²SCAN single point (3 atoms, 5×5×5 k-mesh): 3 s on 4 vCPUs (Intel Xeon).", "Our DFT code, HSE06 single point with band energies (3 atoms, 6×6×6 k-mesh, bands at 1 k-point): 9 s on 16 vCPUs (Intel Xeon).", "Our DFT code, r²SCAN single point with band energies (3 atoms, 7×7×7 k-mesh, bands at 4 k-points): 4 s on 4 vCPUs (Intel Xeon).", "Our DFT code, r²SCAN DFPT Γ-point phonons, permittivity and Born charges with their ground state (3 atoms, 6×6×6 k-mesh, 9×9×9 k-mesh for the density and further k-points of its own for the field's response): 27 s on 4 vCPUs (Intel Xeon).", "pydefect, finite-size charge corrections, 12 runs: 2 s each on 4 vCPUs (AMD EPYC), summing to 24 s.", "Its runs, timed or not, include those on the perfect crystal, and the semilocal search for the defect's structures."]}}